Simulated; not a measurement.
{"formula": "NiPSe3", "space_group": "C2/m", "property": "band gap", "method": {"name": "HSE06, without phonons or spin–orbit coupling", "program": "dft", "known_error": "In our tests on 44 magnetic insulators of 3d metals, HSE06 missed the measured gap, mostly an edge of absorption, by 0.7 eV on average, and was usually too wide."}, "notes": ["Whether the gap is direct is judged in the zone of the magnetic cell, which is twice as large as the crystal's primitive cell and folds its bands.", "HSE06 can open a false gap in a magnetic chalcogenide, pnictide or intermetallic compound of V, Cr, Fe, Co or Ni that is really a metal, or make a real gap far too wide: in one of our tests three times the measured one.", "The remaining notes are on the crystal's structure and ground state.", "r²SCAN+rVV10 can choose the wrong magnetic order, or give one to a crystal that really has none."], "values": {"band_gap_eV": 2.42, "gap_type": "direct", "least_direct_gap_eV": 2.42}, "measured": ["Measured: optical gap 1.2 eV."], "structure": {"cell": {"a": 6.132, "b": 10.626, "c": 6.886, "beta": 106.75}, "sites": [["Ni", "4g", 0, 0.167, 0], ["P", "4i", 0.4456, 0, 0.8339], ["Se", "4i", 0.2284, 0, 0.2413], ["Se", "8j", 0.2465, 0.175, 0.7594]], "relaxed_in": "r²SCAN+rVV10", "starting_structure": "a calculated one from the Materials Project"}, "ground_state": {"method": "r²SCAN+rVV10", "program": "dft", "energy_above_hull_meV_per_atom": 0, "band_gap_eV": 1.22, "magnetic_order": "antiferromagnetic"}, "run_times": {"this_property": ["HSE06 single point with band energies (20 atoms, 18 k-points, bands at 6 k-points, spin-polarised): 7.1 min on 16 vCPUs (AMD EPYC)."]}}